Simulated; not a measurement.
{"formula": "Ta3Ni5Sb5", "space_group": "C2", "property": "relaxed structure and formation energy", "method": {"name": "r²SCAN", "program": "dft", "known_error": "On compounds other than oxides and halides in our tests, it missed measured formation enthalpies by 0.06 eV per atom and volumes by 1.6% on average. Its competing phases and elements may have used any of our builds. Put on one zero, their energies agreed within 0.13 meV per atom in nine of ten, but about one magnetic run in fifty ended in another state."}, "notes": ["A learned potential took the relaxation's first steps, and DFT finished it. No distortion of lower symmetry was looked for, except any that an order of spins or orbitals brings, so the crystal may be unstable against one.", "The values with spin–orbit coupling rest on a further run, with no atom moved. All the others leave it out.", "The hull is built from a list of measured and predicted phases of these elements, in the same method. Most of those were relaxed by a learned potential and then loosely by DFT, which in a few left the potential's cell as it was.", "In our tests the cohesive energies of 22 transition metals missed by 0.4 eV per atom on average, and a compound carries its elements' errors in proportion.", "A label such as Ta1 counts that element's sites, in the structure's order.", "The formation energy is relative to bcc Ta, ferromagnetic fcc Ni and rhombohedral Sb.", "Our list of phases has no other structure of this formula, so none was compared."], "caution": "Some of these results are doubtful; see the notes after them.", "values": {"formation_energy_eV_per_atom": -0.316, "energy_above_hull_meV_per_atom": 0, "cohesive_energy_eV_per_atom": 4.92, "band_gap_eV": 0.57, "gap_is_direct": false, "least_direct_gap_eV": 0.79, "density_g_per_cm3": 9.46, "volume_Å3_per_atom": 19.51, "magnetic_order": "none", "formation_energy_with_spin_orbit_eV_per_atom": -0.312, "band_gap_with_spin_orbit_eV": 0.57, "least_direct_gap_with_spin_orbit_eV": 0.76, "dimensions_of_bonding": 3, "is_polar": true, "nearest_neighbours_Å": {"Ta–Ni": 2.43, "Ni–Sb": 2.5}, "neighbours": {"Ta1 and Ta2": "4 Ni at 2.43 to 2.54 Å and 6 Sb at 2.91 to 3.10 Å", "Ni1 and Ni3": "2 Ta at 2.43 to 2.46 Å and 4 Sb at 2.50 to 2.57 Å", "Ni2": "3 Ta (1 at 2.49, 1 at 2.50 and 1 at 2.54 Å) and 4 Sb at 2.56 to 2.65 Å", "Sb1 and Sb3": "4 Ni at 2.50 to 2.58 Å and 4 Ta at 2.94 to 3.10 Å", "Sb2": "4 Ni at 2.55 to 2.65 Å and 3 Ta (1 at 2.91, 1 at 2.96 and 1 at 3.04 Å)"}, "shortest_distances_of_other_pairs_Å": {"Sb–Sb": 3.75, "Ni–Ni": 3.94}, "lowest_mixture_of_other_formulas": [{"formula": "NiSb", "space_group": "P6_3/mmc", "share_of_atoms": 0.478, "formation_energy_eV_per_atom": -0.255, "structure_is_from": "the Materials Project"}, {"formula": "Ta5Sb4", "space_group": "I4/m", "share_of_atoms": 0.328, "formation_energy_eV_per_atom": -0.208, "structure_is_from": "the Materials Project"}, {"formula": "TaNi3", "space_group": "I4/mmm", "share_of_atoms": 0.194, "formation_energy_eV_per_atom": -0.341, "structure_is_from": "the Materials Project"}], "energy_above_that_mixture_meV_per_atom": -60}, "structure": {"cell": {"a": 13.029, "b": 5.945, "c": 9.246, "beta": 134.89}, "sites": [["Ta", "2a", 0, 0, 0], ["Ta", "4c", 0.1973, 0.993, 0.7983], ["Ni", "2b", 0, 0.2108, 0.5], ["Ni", "4c", 0.1092, 0.7587, 0.9156], ["Ni", "4c", 0.1968, 0.243, 0.2796], ["Sb", "2a", 0, 0.5012, 0], ["Sb", "4c", 0.1145, 0.9893, 0.407], ["Sb", "4c", 0.1781, 0.4927, 0.7752]], "relaxed_in": "r²SCAN", "before_relaxation": {"source": "a calculated one from the Open Quantum Materials Database", "space_group": "C2", "cell": {"a": 13.084, "b": 5.982, "c": 9.287, "beta": 134.78}, "sites": [["Ta", "2a", 0, 0, 0], ["Ta", "4c", 0.1973, 0.9929, 0.7985], ["Ni", "2b", 0, 0.2123, 0.5], ["Ni", "4c", 0.1091, 0.758, 0.9156], ["Ni", "4c", 0.1972, 0.2423, 0.2815], ["Sb", "2a", 0, 0.5002, 0], ["Sb", "4c", 0.1148, 0.9871, 0.4072], ["Sb", "4c", 0.1772, 0.4926, 0.7741]]}}, "notes_on_the_results": {"notes": ["With a gap as narrow as this crystal's, r²SCAN can put the wrong valley lowest, as it does in Ge.", "The relaxed crystal is itself among the listed phases, one from OQMD.", "No moments survive from a start with parallel spins.", "The band gap is indirect, from the zone-boundary point k = (0.5, 0.5, 0) to a point near k = (0.5, 0, −0.6). The least direct gap lies at a point near k = (0.5, 0, −0.6). Here k is in the reciprocal axes of the conventional cell.", "Without spin–orbit coupling, a narrow gap in r²SCAN of a compound of Sb, Te, Hg or Tl can be too wide as well as too narrow."]}, "run_times": {"relaxation_and_ground_state": ["The learned potential PET-OMat, first guess at the structure, which DFT may not use (13 atoms): 11 s on 4 vCPUs (AMD EPYC).", "r²SCAN single point, 3 runs (13 atoms): from 19 s (45 k-points) to 36 s (160 k-points) on 4 vCPUs (AMD EPYC), summing to 78 s.", "r²SCAN single point (13 atoms, 192 k-points): 20 s on 16 vCPUs (AMD EPYC).", "r²SCAN relaxation (13 atoms, 100 k-points, 4 steps): 16 s on 16 vCPUs (AMD EPYC).", "r²SCAN single point with band energies (13 atoms, 96 k-points, bands at 157 k-points): 28 s on 16 vCPUs (AMD EPYC).", "r²SCAN single point with band energies (13 atoms, 96 k-points, bands at 24 k-points): 48 s on 4 vCPUs (AMD EPYC).", "r²SCAN+SOC single point with band energies (13 atoms, 45 k-points, bands at 10 k-points): 25 s on 16 vCPUs (AMD EPYC).", "Together these used 33 vCPU-minutes."]}}